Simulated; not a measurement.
{"series": "added I, on bare W(110)", "what_changes": "the coverage", "about": "These values are gathered from the members' own records, and the series may have further members that aren't given here. A pair of members is compared in the methods that have both. The methods disagree on it if two put it in opposite orders, each by more than any stated margin, and it's otherwise too close to tell if one is within that margin. Signs are counted likewise. A percentage is null where the mean size is within the margin. Agreement between methods doesn't show that they're right.", "quantities": [{"quantity": "the mean energy of 1/2 I₂(g) → I(surface), in eV", "methods_and_checks": ["r²SCAN+rVV10, on the lowest structures that a search on learned potentials and DFT's relaxations found. A mean or a change counts from the starting surface. RPBE and rev-vdW-DF2 are single points on the r²SCAN+rVV10 structures and lattice, and of those only rev-vdW-DF2 has dispersion. The cell keeps the untreated lattice, so a modified layer can be strained. Energies have no zero-point, thermal or spin–orbit terms, and none is a barrier. Against measurements, r²SCAN+rVV10 overbound atoms on metals by a mean 12% of their bonds (28% for halogens), where RPBE erred by 5%, and its shifts of levels were off by 38%. Both missed our marks."], "members": [{"member": "1.2 per nm², or 1/12 for each (1×1) cell of the unreconstructed face", "note": "The added atoms lie on the surface, and break none of its back bonds.", "r²SCAN+rVV10": -2.75, "RPBE": -1.96, "rev-vdW-DF2": -2.49}, {"member": "3.5 per nm², or 1/4 for each (1×1) cell of the unreconstructed face", "note": "The added atoms lie on the surface, and break none of its back bonds.", "r²SCAN+rVV10": -2.73, "RPBE": -1.93, "rev-vdW-DF2": -2.48}, {"member": "4.7 per nm², or 1/3 for each (1×1) cell of the unreconstructed face", "note": "The added atoms lie on the surface, and break none of its back bonds.", "r²SCAN+rVV10": -2.72, "RPBE": -1.9, "rev-vdW-DF2": -2.48}, {"member": "7.1 per nm², or 1/2 for each (1×1) cell of the unreconstructed face", "note": "The added atoms lie on the surface, and break none of its back bonds.", "r²SCAN+rVV10": -2.3, "RPBE": -1.45, "rev-vdW-DF2": -2.1}, {"member": "10.6 per nm², or 3/4 for each (1×1) cell of the unreconstructed face", "note": "Back bonds broken in the cell: 5. Added atoms that lie beneath a neighbour: 0. Atoms other than H, N, O, S and halogens that lie over 1.2 Å from the starting places that they best match: 1 W (up to 4.3 Å; 1 lifted by over 1.5 Å, and at most 2.3). New bonds among the surface's own atoms: 2 W–W. Of the added I, 3 pairs lie only 3.21 to 3.33 Å apart, against 2.67 in I₂(g). That is beyond our limit for a bond, and they may be partly bonded or only crowded.", "r²SCAN+rVV10": -1.46, "RPBE": -0.72, "rev-vdW-DF2": -1.34}], "agreement": {"margin": 0.03, "all methods": {"on_each_member's_sign": {"agree": 5, "disagree": 0}, "on_each_pair's_order": {"agree": 7, "disagree": 0, "too_close_to_tell": 3}}, "RPBE against r²SCAN+rVV10": {"on_each_member's_sign": {"agree": 5, "disagree": 0}, "on_each_pair's_order": {"agree": 7, "disagree": 0, "too_close_to_tell": 3}, "mean_difference": 0.8, "mean_absolute_difference_as_percent_of_the_mean_size": 33.4, "mean_absolute_difference_in_changes_between_members_as_percent_of_their_mean_size": 8.3}, "rev-vdW-DF2 against r²SCAN+rVV10": {"on_each_member's_sign": {"agree": 5, "disagree": 0}, "on_each_pair's_order": {"agree": 7, "disagree": 0, "too_close_to_tell": 3}, "mean_difference": 0.214, "mean_absolute_difference_as_percent_of_the_mean_size": 8.9, "mean_absolute_difference_in_changes_between_members_as_percent_of_their_mean_size": 11.0}}}, {"quantity": "the change of the work function, in eV", "methods_and_checks": [{"for": ["1.2 per nm², or 1/12 for each (1×1) cell of the unreconstructed face", "3.5 per nm², or 1/4 for each (1×1) cell of the unreconstructed face", "4.7 per nm², or 1/3 for each (1×1) cell of the unreconstructed face", "7.1 per nm², or 1/2 for each (1×1) cell of the unreconstructed face"], "about": "r²SCAN+rVV10, on the lowest structures that a search on learned potentials and DFT's relaxations found. A mean or a change counts from the starting surface. RPBE and rev-vdW-DF2 are single points on the r²SCAN+rVV10 structures and lattice, and of those only rev-vdW-DF2 has dispersion. The cell keeps the untreated lattice, so a modified layer can be strained. Energies have no zero-point, thermal or spin–orbit terms, and none is a barrier. Against measurements, r²SCAN+rVV10 overbound atoms on metals by a mean 12% of their bonds (28% for halogens), where RPBE erred by 5%, and its shifts of levels were off by 38%. Both missed our marks."}, {"for": ["10.6 per nm², or 3/4 for each (1×1) cell of the unreconstructed face"], "about": "r²SCAN+rVV10, on the lowest structures that a search on learned potentials and DFT's relaxations found. A mean or a change counts from the starting surface. RPBE and rev-vdW-DF2 are single points on the r²SCAN+rVV10 structures and lattice, and of those only rev-vdW-DF2 has dispersion. The cell keeps the untreated lattice, so a modified layer can be strained. Energies have no zero-point, thermal or spin–orbit terms, and none is a barrier. Against measurements, r²SCAN+rVV10 overbound atoms on metals by a mean 12% of their bonds (28% for halogens), where RPBE erred by 5%, and its shifts of levels were off by 38%. Both missed our marks. A rebuilt layer's shift of levels depends on the structure that its search ended in, which all the methods share. In 76 such layers a second search moved it by a mean 22% (0.24 eV) in r²SCAN+rVV10, and by up to 2 eV, with a change of sign. It moved 78 plain overlayers' shifts by a mean 4%, and seven of those by 0.05 to 0.5 eV."}], "members": [{"member": "1.2 per nm², or 1/12 for each (1×1) cell of the unreconstructed face", "r²SCAN+rVV10": -0.43, "RPBE": -0.4, "rev-vdW-DF2": -0.42}, {"member": "3.5 per nm², or 1/4 for each (1×1) cell of the unreconstructed face", "r²SCAN+rVV10": -0.83, "RPBE": -0.76, "rev-vdW-DF2": -0.82}, {"member": "4.7 per nm², or 1/3 for each (1×1) cell of the unreconstructed face", "r²SCAN+rVV10": -0.89, "RPBE": -0.82, "rev-vdW-DF2": -0.88}, {"member": "7.1 per nm², or 1/2 for each (1×1) cell of the unreconstructed face", "r²SCAN+rVV10": -1.01, "RPBE": -0.96, "rev-vdW-DF2": -0.99}, {"member": "10.6 per nm², or 3/4 for each (1×1) cell of the unreconstructed face", "r²SCAN+rVV10": 0.48, "RPBE": 0.46, "rev-vdW-DF2": 0.37}], "agreement": {"margin": 0.03, "all methods": {"on_each_member's_sign": {"agree": 5, "disagree": 0}, "on_each_pair's_order": {"agree": 10, "disagree": 0}}, "RPBE against r²SCAN+rVV10": {"on_each_member's_sign": {"agree": 5, "disagree": 0}, "on_each_pair's_order": {"agree": 10, "disagree": 0}, "mean_difference": 0.04, "mean_absolute_difference_as_percent_of_the_mean_size": 6.6, "mean_absolute_difference_in_changes_between_members_as_percent_of_their_mean_size": 6.4}, "rev-vdW-DF2 against r²SCAN+rVV10": {"on_each_member's_sign": {"agree": 5, "disagree": 0}, "on_each_pair's_order": {"agree": 10, "disagree": 0}, "mean_difference": -0.012, "mean_absolute_difference_as_percent_of_the_mean_size": 4.4, "mean_absolute_difference_in_changes_between_members_as_percent_of_their_mean_size": 7.6}}}, {"quantity": "the energy to take off W(g), in eV", "methods_and_checks": ["r²SCAN+rVV10. Each value is one local removal from the lowest structure that a search found, with ligands from within 5 Å. What stays behind was only relaxed, so a value is an upper bound, and can jump by several eV between members with the atom that was within reach and how well its hole heals. All the methods share those structures, so their agreement doesn't make such a jump a trend in etching. None has been checked against a measurement. RPBE and rev-vdW-DF2 are single points on the r²SCAN+rVV10 structures and lattice, and of those only rev-vdW-DF2 has dispersion. The cell keeps the untreated lattice, so a modified layer can be strained. Energies have no zero-point, thermal or spin–orbit terms, and none is a barrier."], "members": [{"member": "1.2 per nm², or 1/12 for each (1×1) cell of the unreconstructed face", "note": "Bonds cut: 6 W–W and 1 W–I.", "r²SCAN+rVV10": 9.82, "RPBE": 8.97, "rev-vdW-DF2": 10.05}, {"member": "3.5 per nm², or 1/4 for each (1×1) cell of the unreconstructed face", "note": "Bonds cut: 6 W–W and 1 W–I.", "r²SCAN+rVV10": 9.75, "RPBE": 8.91, "rev-vdW-DF2": 10.02}, {"member": "4.7 per nm², or 1/3 for each (1×1) cell of the unreconstructed face", "note": "Bonds cut: 6 W–W and 1 W–I.", "r²SCAN+rVV10": 9.86, "RPBE": 9.0, "rev-vdW-DF2": 10.15}], "agreement": {"margin": 0.03, "all methods": {"on_each_member's_sign": {"agree": 3, "disagree": 0}, "on_each_pair's_order": {"agree": 1, "disagree": 0, "too_close_to_tell": 2}}, "RPBE against r²SCAN+rVV10": {"on_each_member's_sign": {"agree": 3, "disagree": 0}, "on_each_pair's_order": {"agree": 2, "disagree": 0, "too_close_to_tell": 1}, "mean_difference": -0.85, "mean_absolute_difference_as_percent_of_the_mean_size": 8.7, "mean_absolute_difference_in_changes_between_members_as_percent_of_their_mean_size": 18.2}, "rev-vdW-DF2 against r²SCAN+rVV10": {"on_each_member's_sign": {"agree": 3, "disagree": 0}, "on_each_pair's_order": {"agree": 2, "disagree": 0, "too_close_to_tell": 1}, "mean_difference": 0.263, "mean_absolute_difference_as_percent_of_the_mean_size": 2.7, "mean_absolute_difference_in_changes_between_members_as_percent_of_their_mean_size": 54.5}}}, {"quantity": "the energy to take off WI₄(g), in eV", "methods_and_checks": ["r²SCAN+rVV10. Each value is one local removal from the lowest structure that a search found, with ligands from within 5 Å. What stays behind was only relaxed, so a value is an upper bound, and can jump by several eV between members with the atom that was within reach and how well its hole heals. All the methods share those structures, so their agreement doesn't make such a jump a trend in etching. None has been checked against a measurement. RPBE and rev-vdW-DF2 are single points on the r²SCAN+rVV10 structures and lattice, and of those only rev-vdW-DF2 has dispersion. The cell keeps the untreated lattice, so a modified layer can be strained. Energies have no zero-point, thermal or spin–orbit terms, and none is a barrier."], "members": [{"member": "4.7 per nm², or 1/3 for each (1×1) cell of the unreconstructed face", "note": "Bonds cut: 6 W–W and 11 W–I. It had 1 of its 4 ligands, and took 3 from other atoms.", "r²SCAN+rVV10": 12.32, "RPBE": 8.98, "rev-vdW-DF2": 11.59}, {"member": "7.1 per nm², or 1/2 for each (1×1) cell of the unreconstructed face", "note": "Bonds cut: 6 W–W and 7 W–I. It had 1 of its 4 ligands, and took 3 from other atoms.", "r²SCAN+rVV10": 9.76, "RPBE": 6.12, "rev-vdW-DF2": 9.29}, {"member": "10.6 per nm², or 3/4 for each (1×1) cell of the unreconstructed face", "note": "Bonds cut: 3 W–W and 7 W–I. It had 4 of its 4 ligands, but by the net change it left 2 of those behind, and took 2 from other atoms.", "r²SCAN+rVV10": 0.75, "RPBE": -1.76, "rev-vdW-DF2": 1.16}], "agreement": {"margin": 0.03, "all methods": {"on_each_member's_sign": {"agree": 2, "disagree": 1}, "on_each_pair's_order": {"agree": 3, "disagree": 0}}, "RPBE against r²SCAN+rVV10": {"on_each_member's_sign": {"agree": 2, "disagree": 1}, "on_each_pair's_order": {"agree": 3, "disagree": 0}, "mean_difference": -3.16, "mean_absolute_difference_as_percent_of_the_mean_size": 41.6, "mean_absolute_difference_in_changes_between_members_as_percent_of_their_mean_size": 9.8}, "rev-vdW-DF2 against r²SCAN+rVV10": {"on_each_member's_sign": {"agree": 3, "disagree": 0}, "on_each_pair's_order": {"agree": 3, "disagree": 0}, "mean_difference": -0.263, "mean_absolute_difference_as_percent_of_the_mean_size": 7.1, "mean_absolute_difference_in_changes_between_members_as_percent_of_their_mean_size": 9.9}}}]}